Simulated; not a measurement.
{"formula": "LaScSb", "space_group": "I4/mmm", "property": "a calculation that gave no result", "of": {"calculation": "magnetocrystalline anisotropy", "settings": {"functional": "r2SCAN", "self-consistent": false}}, "method": {"name": "magnetocrystalline anisotropy, for the crystal as relaxed in r²SCAN+rVV10", "program": "dft"}, "notes": ["The remaining notes are on the crystal's structure and ground state.", "r²SCAN+rVV10 can give a metal moments that are too large, or that the real one lacks, and can choose the wrong order."], "caution": "The crystal's structure or ground state is in some doubt; see the notes after the results.", "structure": {"cell": {"a": 4.484, "c": 17.096}, "sites": [["La", "4e", 0, 0, 0.1768], ["Sc", "4c", 0, 0.5, 0], ["Sb", "4e", 0, 0, 0.3778]], "relaxed_in": "r²SCAN+rVV10", "starting_structure": "a calculated one from the Materials Project"}, "ground_state": {"method": "r²SCAN+rVV10", "program": "dft", "energy_above_hull_meV_per_atom": 0, "magnetic_order": "ferromagnetic"}, "notes_on_the_results": {"notes": ["The anisotropy is not settled, since the spins' response to spin–orbit coupling could not be solved.", "The remaining notes are on the crystal's structure and ground state.", "Learned potentials relaxed some other structures of this formula and put them higher, and DFT didn't calculate them, so one may still be lower.", "Spin–orbit coupling takes the ground state's density of states at the Fermi level from 0.70 to 1.25 per eV per atom. So large a change may come from a sharp peak, and is then unreliable."]}, "run_times": {"this_calculation": ["r²SCAN single point with force-theorem magnetic anisotropy, stopped by an error (6 atoms, 243 k-points, spin-polarised): 14 s on 16 vCPUs (AMD EPYC)."]}}